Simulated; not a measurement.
{"formula": "Mn23B3C3", "space_group": "R3m", "property": "plasma frequency and Fermi velocity", "method": {"name": "r²SCAN", "program": "The DFT code and BoltzTraP2 26.3.1", "known_error": "In our tests on 28 metals, its plasma frequencies missed the measured ones by 13% in the median and were mostly too high, most of all in the magnets Fe and FeSn, at 1.7 and 2.6 times the measured."}, "notes": ["BoltzTraP2 interpolated the bands from 868 irreducible k-points. The sums over the Fermi surface are at 300 K, without spin–orbit coupling, averaged over magnetic domains. The plasma frequency is Drude's, unscreened. All electrons are taken to have one mean free path λ, which isn't calculated. Correlations that make electrons heavier are left out.", "These are the figures of the magnetic order that is given, and can change much with that order.", "The remaining notes are on the crystal's structure and ground state.", "r²SCAN can give a metal moments that are too large, or that the real one lacks, and can choose the wrong order.", "r²SCAN's large moments on Mn made several metals' volumes over 5% too large in our tests."], "caution": "The crystal's structure or ground state is in some doubt; see the notes after the results.", "structure": {"cell": {"a": 7.661, "c": 18.548}, "sites": [["Mn", "3a", 0, 0, 0], ["Mn", "3a", 0, 0, 0.1348], ["Mn", "3a", 0, 0, 0.3728], ["Mn", "3a", 0, 0, 0.5063], ["Mn", "3a", 0, 0, 0.7452], ["Mn", "9b", 0.1168, 0.8832, 0.6364], ["Mn", "9b", 0.1541, 0.8459, 0.212], ["Mn", "9b", 0.1765, 0.8235, 0.9579], ["Mn", "9b", 0.2198, 0.7802, 0.53], ["Mn", "18c", 0.0048, 0.3292, 0.0866], ["B", "9b", 0.1498, 0.8502, 0.3262], ["C", "9b", 0.188, 0.812, 0.8487]], "relaxed_in": "r²SCAN", "starting_structure": "a calculated one from the Materials Project"}, "values": {"plasma_frequency_eV": 0.93, "rms_fermi_velocity_1e5_m_per_s": 0.78, "resistivity_times_mean_free_path_1e-16_ohm_m2": 48.5, "lowest_plasma_frequency_eV": 0.87, "highest_plasma_frequency_eV": 0.95, "resistivity_times_mean_free_path_along_best_axis_1e-16_ohm_m2": 46.0, "resistivity_times_mean_free_path_along_worst_axis_1e-16_ohm_m2": 54.2, "spin_polarisation_of_current_percent": -17}, "ground_state": {"method": "r²SCAN", "program": "dft", "energy_above_hull_meV_per_atom": 66, "magnetic_order": "ferrimagnetic"}, "notes_on_the_results": {"notes": ["The plasma frequency is 0.95 eV in the ab plane and 0.87 along c, with a root mean square of 0.93.", "The resistivity times λ is 46.0 × 10⁻¹⁶ Ω m² in the ab plane and 54.2 along c, with a harmonic mean of 48.5.", "The mean plasma frequency is 0.60 eV for the majority spin and 0.71 eV for the minority spin, which add in squares. In these sums the two spins have 0.24 and 0.34 states per eV and atom, with root-mean-square velocities of 0.78 and 0.78 × 10⁵ m/s. With one relaxation time, the current's spin polarisation is 17%, in favour of the minority spin.", "The remaining notes are on the crystal's structure and ground state.", "A non-collinear magnetic order, of which none was calculated, is likely to be lower.", "In its magnetic order, a distortion strains the crystal by up to 0.8% and shifts atoms by up to 0.09 Å, which is averaged out in the structure that is given."]}, "run_times": {"this_property": ["r²SCAN single point with band energies, 11 runs (29 atoms, 400 k-points, spin-polarised): from 7.2 min (bands at 182 k-points) to 18 min (bands at 160 k-points) on 16 vCPUs (Intel Xeon), summing to 2.0 h.", "BoltzTraP2, band interpolation and Boltzmann transport, 3 runs (29 atoms, 23 bands): from 8 s (112 irreducible k-points) to 9 s (868 irreducible k-points) on 4 vCPUs (AMD EPYC), summing to 25 s.", "Together these used 32 vCPU-hours."]}}